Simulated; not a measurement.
{"formula": "Y2RuPd", "space_group": "P4/mmm", "property": "phonon-limited electrical resistivity", "method": {"name": "Harmonic phonons and their coupling to the electrons by linear response in r²SCAN, without spin–orbit coupling, and then the Boltzmann equation, whose result our own script scales to the converged plasma energy", "program": "dft", "known_error": "In our tests it gave 0.35 to 1.6 times the measured resistivities of 37 compounds, and typically 0.85 times."}, "notes": ["The mesh of phonons stands for a supercell 12 Å wide. The electrons' smearing of 0.4 eV, with which the phonons were calculated, can hide a weak charge-density wave. For the sums over the Fermi surface, the phonons and their coupling were interpolated onto a much denser mesh.", "The resistivity that is given without an axis is the inverse of the conductivity's mean over directions, the mean free path is a mean too, and the plasma energy a root mean square.", "In our tests on 20 superconductors, λ in r²SCAN was typically 1.5 times the value inferred from experiment."], "caution": "Some of these results are doubtful; see the notes after them.", "structure": {"cell": {"a": 3.442, "c": 6.897}, "sites": [["Y", "2g", 0, 0, 0.2394], ["Ru", "1c", 0.5, 0.5, 0], ["Pd", "1d", 0.5, 0.5, 0.5]], "relaxed_in": "r²SCAN", "starting_structure": "a calculated one from the Open Quantum Materials Database"}, "values": {"resistivity_300K_microohm_cm": 11, "resistivity_by_axis_300K_microohm_cm": {"a": 20, "c": 5.8}, "resistivity_rise_300K_percent_per_K": 0.36, "resistivity_77K_microohm_cm": 1.9, "resistivity_of_8nm_wire_along_best_of_three_axes_300K_microohm_cm": 11, "current_weighted_mean_free_path_300K_nm": 22, "drude_lifetime_300K_fs": 33, "electronic_thermal_conductivity_by_wiedemann_franz_300K_W_per_m_K": 67, "plasma_energy_eV": 3.7, "plasma_energy_by_axis_eV": {"a": 2.6, "c": 5.2}, "root_mean_square_fermi_speed_1e6_m_per_s": 0.53, "states_of_both_spins_at_fermi_level_per_eV_per_atom": 0.38, "electron_phonon_coupling_lambda": 0.14, "transport_electron_phonon_coupling": 0.14, "phonon_energy_below_which_half_of_the_transport_coupling_lies_meV": 15, "phonon_energy_below_which_half_of_the_resistivity_at_77K_lies_meV": 13}, "ground_state": {"method": "r²SCAN", "program": "dft", "energy_above_hull_meV_per_atom": 0, "magnetic_order": "none"}, "notes_on_the_results": {"notes": ["The density of states is averaged over much less than 0.1 eV, and a mean over that range differs from it.", "In μΩ cm, the resistivity is 1207 times the transport coupling, λ_tr, over the square of the plasma energy in eV, times 0.97 for how fully 300 K excites the phonons, and times 0.93 for the rest: the current favours the states that scatter least, and the bands change within kT of the Fermi level. The rise with temperature and the value at 77 K are by Ziman's formula, which at 77 K lay 10 to 80% above the full Boltzmann equation in our tests.", "The wire is a square one along c, the best of three directions at right angles, whose walls scatter every electron diffusely. Wires in other directions may differ: in our two tests on cubic metals, they gave up to 7% more in NiAl, and about twice as much in ReO₃.", "The mean free path isn't scaled to the converged plasma energy, and its convergence with the mesh for the Fermi surface wasn't checked. With an eighth of the points on the mesh for the Fermi surface, the resistivity comes out 3% higher, and changes by up to 4% along single directions, and the wire's differs by 2%. The full mesh's density of states is within 3% of the converged one. The phonons' own mesh wasn't refined. At q = (0, 0, 0.5), q = (0.5, 0, 0.5) and q = (0.5, 0.5, 0.5) in the reciprocal axes of the cell that is given, where a distortion would double the primitive cell, the phonons are merely interpolated, so an instability there could be missed.", "The remaining notes are on the crystal's structure and ground state.", "Learned potentials relaxed some other structures of this formula and put them higher, and DFT didn't calculate them, so one may still be lower."]}, "run_times": {"this_property": ["r²SCAN single point (4 atoms, 100 k-points): 5 s on 4 vCPUs (Intel Xeon).", "r²SCAN relaxation (4 atoms, 486 k-points, 5 steps): 11 s on 4 vCPUs (Intel Xeon).", "r²SCAN relaxation (4 atoms, 2,560 k-points, 5 steps): 11 s on 16 vCPUs (Intel Xeon).", "r²SCAN DFPT electron–phonon coupling with its ground state, Boltzmann resistivity and Eliashberg equations (4 atoms, 432 k-points, 16-point q-mesh, 8,192-point fine k- and q-mesh): 16 min on 16 vCPUs (Intel Xeon).", "Together these used 4.2 vCPU-hours."]}}